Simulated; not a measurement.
{"formula": "V4InGeC2", "space_group": "P-6m2", "property": "optical response and colour of a metal", "method": {"name": "r²SCAN", "program": "dft", "known_error": "In our tests on 21 metals, its reflectance near 633 nm missed the measured one by 4 percentage points in the median, but by 19 to 28 in copper, TiN and AuAl₂, and in an earlier test by 38 in VN."}, "notes": ["The spectrum is that of independent particles, without local fields or spin–orbit coupling. The free electrons' damping isn't calculated, but taken as 0.1 eV. The transitions between bands are smeared by 0.1 eV, and their lifetimes, which would smooth peaks and dips, are left out.", "A reflectance is a flat surface's at normal incidence, and the colour is that of its mirror reflection in daylight. They and ε are means over polarisations. The film is free-standing and has that mean ε, and the sunlight is AM1.5G. The sphere is far smaller than the wavelength, and a value for a range is a mean over photon energy. The dip is the lowest clear local minimum from 390 to 750 nm, and its place is only rough.", "The lowest plasmon is taken as the first energy at which ε₁ rises through zero with an ε₂ under 2, or under 5 if that zero is sharp. The strongest peak of energy loss can lie far higher. Over 8 eV ε₁ often grazes zero, so the plasmon can be many eV wide, and another zero could have counted. Its energy hasn't been tested against measurement."], "structure": {"cell": {"a": 3.004, "c": 12.773}, "sites": [["V", "2g", 0, 0, 0.3481], ["V", "2h", "1/3", "2/3", 0.1824], ["In", "1a", 0, 0, 0], ["Ge", "1d", "1/3", "2/3", 0.5], ["C", "2i", "2/3", "1/3", 0.2633]], "relaxed_in": "r²SCAN", "starting_structure": "a calculated one, made by putting other elements into a structure from the Materials Project or the Crystallography Open Database and relaxing it with the learned potential PET-OMat"}, "values": {"unscreened_plasma_energy_of_free_electrons_eV": 3.37, "least_unscreened_plasma_energy_over_polarisations_eV": 2.22, "polarisation_of_plasmon_and_onset": "across c", "lowest_plasmon_eV": 18.22, "interband_onset_eV": null, "reflectance_percent": {"450 nm": 45, "550 nm": 51, "633 nm": 53, "650 nm": 52}, "permittivity_at_633_nm": {"ε1": 7.1, "ε2": 24}, "dip_in_reflectance": {"wavelength_nm": 720, "reflectance_percent": 48}, "interband_ε2": {"0.5 eV": 68, "0.75 eV": 48, "1 eV": 35, "1.25 eV": 21, "1.5 eV": 19, "2 eV": 23, "3 eV": 17, "5 eV": 14}, "colour_CIELAB": {"L*": 77, "a*": 2, "b*": 5, "C*": 6}, "sunlight_absorbed_by_an_opaque_piece_percent": 46, "daylight_through_a_10_nm_film_percent": 23, "width_of_hyperbolic_range_eV": 0.0, "absorption_of_a_small_sphere_in_water_um2_per_um3": {"400 to 700 nm": 13, "700 to 1350 nm": 5.8}, "mean_interband_ε2_from_800_to_2500_nm": 36}, "ground_state": {"method": "r²SCAN", "program": "dft", "energy_above_hull_meV_per_atom": 23, "magnetic_order": "none"}, "notes_on_the_results": {"notes": ["The free electrons' plasma energy is 3.37 eV (3.8 across c and 2.2 along c). The plasmon is given for light polarised across c, where the crystal conducts best. That polarisation's ε₁ first rises through zero at 0.64 eV, but with an ε₂ of 52 that is too damped to count as a plasmon. The lowest zero that is sharp, or has little loss, is the plasmon at 18.22 eV.", "Up to 8 eV, the mean ε₂ of the transitions between bands has a local peak of 19 at 4.3 eV. For light polarised across c, the ε₂ of the transitions between bands is already over 1 at 0.3 eV, the lowest energy that is looked at, so no onset is given. A clear window, in which it stays under 1 just above the plasmon, is looked for only where the plasmon lies under 5 eV.", "At 633 nm, by axis, ε is 12 + 21i across c and −2.5 + 29i along c. Depending on the polarisation, it reflects 49% across c and 61% along c, a contrast of 11 points by the unrounded values.", "Between 0.5 and 5 eV, a small sphere of it in water absorbs with its most prominent peak at 3.44 eV, where its cross-section for each volume is 25 μm² per μm³ and ε is 0.98 + 11i for the polarisation that absorbs most. By 5 eV that cross-section has risen further, to 33. The sphere's plasmon needs ε₁ near −3.5 and a small ε₂.", "From 5.03 eV to 5.69 eV, ε₁ is negative for one polarisation and positive for another, and that is the widest of several such stretches. But to count as hyperbolic it has to be larger in size than ε₂ in both, and no such range is 0.05 eV wide. Within that stretch it comes nearest at 5.27 eV, where ε is −2.5 + 14i across c and 2.6 + 15i along c."]}, "run_times": {"this_property": ["r²SCAN single point with independent-particle optics (8 atoms, 784 k-points, 98 bands, k·p interpolation between the k-points): 58 s on 4 vCPUs (AMD EPYC)."]}}